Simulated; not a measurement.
{"property": "capture of carriers at a defect's level", "host": "wurtzite AlN", "formula": "AlN", "space_group": "P6_3mc", "defect": "Si on a site of Al next to an interstitial N", "symbol": "Si_Al–N_i", "level": "(+2/+1)", "series": ["Capture at the levels of Si_Al–N_i in wurtzite AlN", "Capture at the (+2/+1) level of Si_Al in wurtzite AlN, alone and with a neighbouring defect", "Capture at the (+2/+1) level of N_i in wurtzite AlN, alone and with a neighbouring defect"], "method": "Every value is calculated by DFT, and not measured, in our plane-wave PAW DFT code. Each is under its method's name: the screened hybrid HSE06; DD-r²SCAN, which is r²SCAN with a share of 1/ε∞ = 0.236 of unscreened exact exchange; the middle-range hybrid HISS; or plain r²SCAN, whose gap is too narrow. The cell has 160 sites, on r²SCAN's lattice, with one mean-value k-point and smooth cutoffs centred on 480 eV (HSE06 and HISS) and 510 eV (DD-r²SCAN and r²SCAN). Each charge's start came from a search of many sites, shapes and spins in r²SCAN and HSE06, on an earlier build. HSE06 relaxed those starts. To find two states that a downhill path joins, one charge's structure is then given the other charge and relaxed. Each method relaxed both states at those spins, and followed each along the line through the minima, with closed shells kept unpolarised. Lower electronic states were searched for at both minima's structures, and not at the other points. The points take a looser SCF tolerance than the default, which moved a test's energy by under 0.2 meV. Where the carrier leaves its orbital on the defect, the difference of the two curves is extended as a straight line. Levels have Kumagai and Oba's correction (Phys. Rev. B 89, 195205), and count from that method's own band edges. The ions beyond the cell are added, as a second vibration that a point charge displaces, to the relaxation energies, Huang–Rhys factors, light, barriers and cross-sections. Cross-sections follow Alkauskas, Yan and Van de Walle (Phys. Rev. B 90, 075202), on each method's anharmonic curves. All take HSE06's electron–phonon coupling with the bands within 26 meV of the edge, uncorrected for the cell's charge, and a point charge's Sommerfeld factor at HSE06's harmonic mean mass. That analysis is by our own code. There is no spin–orbit coupling, dispersion term, vibrational entropy or narrowing of the gap by vibrations.", "lab_check": {"result": "This kind missed most of the marks that were set before it was compared with measurements. Only its levels passed. The figures are HSE06's, mostly for Si, Ge and GaN, and no gate oxide or silicon nitride was checked.", "levels": "Passed in HSE06 and DD-r²SCAN, and missed in the other two. 55 of 57 were found, and missed by 0.13 eV on average (10% of the gap), and by up to 0.67. DD-r²SCAN's missed by 0.13, HISS's by 0.18 and r²SCAN's by 0.28. Differences within a host missed by 0.14 eV, which is 90% of their mean size, though those over 0.2 eV had the right sign in 93% of pairs. The only three in oxides (Ga₂O₃ and ZnO) were all about 0.4 eV too shallow (34 to 71% of their depth). HSE06's gaps of GaN and AlN are 8% too narrow, and the other hybrids' 5 to 16% too wide. Oxides' gaps may be further off.", "relaxation_energies": "Missed. 20 were too large by 0.17 eV on average (53% of the measured mean), as an offset and not a factor, and the other hybrids' were larger still. In GaN about 0.07 eV of that comes from how the measured ones are defined. Changes within a host were good to 28%, and those over 0.1 eV had the right sign in 96% of pairs. Ten phonon energies were 37% too low, largely as they leave out the ions beyond the cell.", "light": "Missed. All 16 energies were too low, by 0.45 eV on average (17%; DD-r²SCAN's missed by 12% and HISS's by 11%) and by up to 1.3 in ZnO, though changes over 0.2 eV within a host all had the right sign. Ten widths in GaN were within 11% on average, but their order was unreliable.", "cross_sections": "Missed badly. 30 of 44 got a value. The 16 that release under three times their relaxation energy were off by a median factor of 10, and by up to 10⁵. The other 14 were off by a median factor of about 6,000, and by up to 10¹⁰ or more, nearly all too low, as were all 7 at attractive centres.", "barriers": "Missed. The cross-sections' own had a value for only 11, which missed by 0.02 eV on average, or as much as their size. Of the 16 classical barriers on the curves, 8 were under 0.1 eV, and the rest were 0.12 to 2.3 eV. So a high barrier or a small cross-section here doesn't show that the real capture is slow."}, "known_error": "A random sample, of 69 levels of 25 defects, was repeated in HSE06 in a cell about twice as large, at one k-point. In gaps over 2 eV the levels moved by 0.3% of the gap on average, the relaxation energies by 1.5% of their mean and the barriers by 5% of theirs. In narrower gaps those were 1.3%, 7% and 27%, the last mostly in a few cases. Cross-sections typically moved under twofold, but at worst by over 10⁵ (in Ge). By the later, fuller set of those repeats, about one in nine distances between the minima, and one in seven Huang–Rhys factors, moved by 10% or more. Searching 26 crossings in all coordinates changed their barriers by about 20% of their mean, and lowered 5 by over 0.1 eV. In a small cell, VASP's HSE06 repeated 172 sums of the two relaxation energies to 0.3% of their mean in the wider gaps, and to 0.5% in the narrower. In one more it ended in another electronic state, and was 55% higher. A barrier that rests on an extended curve is rough. Searching 61 defects again, with three times the random moves, found a lower state at 7 of their 183 stable charges (4%).", "definitions": "Q is the mass-weighted distance along the straight line from the higher charge's minimum (x = 0) to the lower's (x = 1). A charge's relaxation energy is its energy at the other's structure above its own minimum. Its phonon energy is from the cell's curvature along Q about that minimum, and its Huang–Rhys factor counts the phonons in its relaxation. A barrier on the curves is the least classical energy at which the two states meet, with the carrier at its band's edge. Tunnelling or a crossing off the line can make a real activation energy far lower, and a repulsive centre's field adds to it. Marcus's is (released − λ)²/4λ, for the mean relaxation energy λ, where the two are within twofold. A capture is inverted if it releases more than the final charge's relaxation energy. Light's energies are vertical ones, between the level and that band's edge. They're given where they lie in the gap and both charges keep the carrier on the defect, and don't show that it glows. A width is at half height, for a Gaussian. It takes one vibration along the line for all those in the cell, and so is narrower than they would give wherever soft and stiff ones both take part. A cross-section is for direct capture by many phonons alone, into one final structure, and is the coefficient over √(3kT/m), with the density-of-states mass. It leaves out capture through excited or hydrogen-like states, other vibrations, Auger capture and light, so a real one can be far larger. The carrier is taken to be in its band, though many oxides trap holes by themselves. A host's atom between the sites, with an empty site beside it, has sometimes just swung aside by about 1 Å, with its bonds whole. A small v is a vacancy.", "notes_with_values_in_HSE06_unless_they_name_another_method": ["Some of these results are doubtful; see the notes after them."], "band_gap_eV": {"HSE06": 5.59, "DD-r²SCAN": 6.65, "HISS": 6.62, "r²SCAN": 4.91}, "level_above_valence_band_eV": {"HSE06": 1.26, "DD-r²SCAN": 1.82, "HISS": 1.72, "r²SCAN": 0.77}, "distance_between_the_minima_u½Å": {"HSE06": 3.88, "DD-r²SCAN": 3.92, "HISS": 3.9, "r²SCAN": 3.86}, "longest_move_of_an_atom_Å": {"HSE06": 0.58, "DD-r²SCAN": 0.59, "HISS": 0.59, "r²SCAN": 0.59}, "part_of_each_relaxation_energy_from_ions_beyond_the_cell_eV": 0.2, "states": [{"charge": 2, "net_spin_μB": 2, "structure_in_HSE06": "One Si lies 0.31 Å from a 4-fold site of Al, with 4 N at 1.73 to 1.78 Å. One N lies 0.64 Å from a 4-fold site of N, with 1 N at 1.26 Å and 2 Al at 1.92 to 1.95 Å. Those two atoms are 2.64 Å apart. Of the host's other atoms, these have drawn apart: Al–N from 1.90 to 2.72 Å and Al–N from 1.89 to 2.65 Å.", "relaxation_is_a_rough_one_from_an_extended_curve_in": "r²SCAN", "relaxation_energy_eV": {"HSE06": 1.52, "DD-r²SCAN": 1.68, "HISS": 1.76, "r²SCAN": 1.38}, "phonon_energy_meV": {"HSE06": 44, "DD-r²SCAN": 45, "HISS": 46, "r²SCAN": 43}, "Huang_Rhys_factor": {"HSE06": 32.0, "DD-r²SCAN": 35.0, "HISS": 36.0, "r²SCAN": 29.0}}, {"charge": 1, "net_spin_μB": 1, "structure_in_HSE06": "One Si lies 0.39 Å from a 4-fold site of Al, with 4 N at 1.70 to 1.76 Å. One N lies 0.88 Å from a 4-fold site of N, with 1 N at 1.34 Å, 1 Si at 1.70 Å and 3 Al at 2.17 to 2.23 Å. Those two atoms are 1.70 Å apart.", "relaxation_energy_eV": {"HSE06": 1.15, "DD-r²SCAN": 1.17, "HISS": 1.2, "r²SCAN": 1.08}, "phonon_energy_meV": {"HSE06": 53, "DD-r²SCAN": 55, "HISS": 56, "r²SCAN": 52}, "Huang_Rhys_factor": {"HSE06": 20.0, "DD-r²SCAN": 20.0, "HISS": 20.0, "r²SCAN": 19.0}}], "electron_capture": {"reaction": "Si_Al–N_i(+2) + e⁻ → Si_Al–N_i(+1)", "centre": "attractive", "energy_released_eV": {"HSE06": 4.33, "DD-r²SCAN": 4.82, "HISS": 4.9, "r²SCAN": 4.14}, "barrier_on_the_curves_eV": {"HSE06": "not found, as the level stops moving", "DD-r²SCAN": "not found, as the level stops moving", "HISS": "not found, as the level stops moving", "r²SCAN": "not found, as the level stops moving"}, "Marcus's_barrier_eV": {"HSE06": 1.67, "DD-r²SCAN": 2.03, "HISS": 1.97, "r²SCAN": 1.72}, "emitted_light_eV": {"HSE06": 3.18, "DD-r²SCAN": 3.65, "HISS": 3.7, "r²SCAN": 3.06}, "absorbed_light_that_frees_the_carrier_eV": {"DD-r²SCAN": 6.5}, "no_cross_section": "The curves give none."}, "hole_capture": {"reaction": "Si_Al–N_i(+1) + h⁺ → Si_Al–N_i(+2)", "centre": "repulsive", "energy_released_eV": {"HSE06": 1.26, "DD-r²SCAN": 1.82, "HISS": 1.72, "r²SCAN": 0.77}, "barrier_rests_on_an_extended_curve_in": "DD-r²SCAN and r²SCAN", "barrier_on_the_curves_eV": {"HSE06": 0.02, "DD-r²SCAN": 0.01, "HISS": 0.0}, "Marcus's_barrier_eV": {"HSE06": 0.0, "DD-r²SCAN": 0.03, "HISS": 0.01, "r²SCAN": 0.04}, "emitted_light_eV": {"DD-r²SCAN": 0.14}, "absorbed_light_that_frees_the_carrier_eV": {"HSE06": 2.42, "DD-r²SCAN": 2.99, "HISS": 2.92, "r²SCAN": 1.85}, "doubts_on_the_cross_section": "In HSE06 and r²SCAN the curves cross close to the minimum at which the coupling was taken, where a coupling that is linear in the move vanishes, so the cross-section may be off tenfold or more, mostly by being too small. With the coupling at Si_Al–N_i(+2) instead, HSE06 gives 4.2e-18 cm², though that coupling may be another orbital's.", "direct_multiphonon_cross_section_at_300_K_cm²": {"HSE06": 8.9e-20, "r²SCAN": 1.7e-20}, "in_HSE06": {"coupling_eV_per_u½Å": 0.03, "coupling_taken_at": "Si_Al–N_i(+1)", "Sommerfeld_factor_at_300_K": 0.0011, "coefficient_at_300_K_cm³_per_s": 8.3e-13, "cross_section_cm²": {"150 K": 9.8e-21, "450 K": 2.6e-19}, "its_activation_energy_near_300_K_eV": 0.07}}, "agreement_between_methods": {"the_level_lies": {"in the gap's lower half": "HSE06, DD-r²SCAN, HISS and r²SCAN"}, "the_electron's_capture_is": {"inverted": "HSE06, DD-r²SCAN, HISS and r²SCAN"}, "the_hole's_capture_is": {"not inverted": "HSE06, HISS and r²SCAN", "inverted": "DD-r²SCAN"}, "range_of_λ_among_the_hybrids_as_percent_of_its_mean": 10}, "atoms_in_HSE06": {"orbital_that_takes_the_carrier": "By Löwdin's projections at x = 0.4 and one k-point, which can make like atoms differ, it has 40% on N1 (mostly p) and 31% on N2 (mostly p), and 1% on the half of the atoms that is furthest from the defect.", "bonds_and_near_distances_that_change_most_Å_from_+2_to_+1": ["Al4–N2 2.786 → 2.166", "N1–Al3 2.564 → 1.961", "Al1–N2 2.649 → 2.233", "Al3–N2 1.959 → 2.206", "Al4–N6 1.885 → 1.990", "N2–Si1 1.784 → 1.698"], "columns": "atom | place at x = 0, in Å from the defect's middle | move to x = 1, in Å | moments at x = 0 and 1, in μB | Bader charges likewise", "nearest_atoms": ["Si1 | 0.89 0.79 0.57 | 0.10 -0.02 0.04 | 0.07 0.04 | 3.14 3.13", "N1 | -0.89 -0.79 -0.57 | -0.34 0.26 0.15 | 0.80 0.30 | -0.83 -1.34", "N2 | -0.75 0.22 0.17 | 0.27 -0.30 0.43 | 0.65 0.41 | -1.04 -1.27", "N3 | 0.76 2.38 -0.11 | 0.02 -0.03 0.00 | 0.03 0.01 | -2.44 -2.46", "N4 | 0.76 0.65 2.29 | 0.14 0.07 0.07 | 0.03 0.01 | -2.44 -2.44", "N5 | 2.14 -0.21 -0.11 | 0.10 0.01 0.00 | 0.00 0.01 | -2.45 -2.46", "Al1 | -0.88 -2.41 0.46 | -0.07 0.15 -0.01 | 0.06 0.03 | 2.48 2.49", "Al2 | -0.88 -0.39 -2.47 | -0.03 0.05 0.21 | 0.06 0.01 | 2.49 2.49", "Al3 | -2.59 0.77 0.55 | 0.02 -0.17 -0.09 | 0.04 0.03 | 2.48 2.49", "Al4 | -0.87 -0.29 2.90 | 0.05 0.01 -0.18 | 0.01 0.01 | 2.48 2.50", "N6 | -0.84 -0.30 4.79 | 0.01 0.01 -0.07 | 0.00 0.00 | -2.47 -2.46"]}, "curves_in_HSE06": {"columns": "x | Q in u½Å | the cell's energy in eV above its own minimum, of Si_Al–N_i(+2) | of Si_Al–N_i(+1). Brackets mark a point that the curve leaves out, as one charge's electrons are changing their state there or before it, and a dash one that wasn't obtained.", "points": ["-0.73 | -2.82 | 2.571 | –", "-0.54 | -2.09 | 1.395 | (2.212)", "-0.37 | -1.42 | 0.613 | (1.555)", "-0.24 | -0.95 | 0.258 | (1.215)", "0.00 | 0.00 | 0.000 | (0.954)", "0.20 | 0.78 | 0.109 | 0.946", "0.40 | 1.55 | 0.322 | 0.834", "0.60 | 2.33 | 0.545 | 0.534", "0.80 | 3.11 | 0.834 | 0.175", "1.00 | 3.88 | 1.324 | 0.000", "1.19 | 4.62 | (2.058) | 0.217", "1.31 | 5.09 | (2.562) | 0.619", "1.45 | 5.65 | – | 1.423", "1.60 | 6.20 | – | 2.635"]}, "host_crystal": {"primitive_cell_Å": ["3.1071 0.0000 0.0000", "-1.5536 2.6908 0.0000", "0.0000 0.0000 4.9789"], "supercell_matrix": [[-4, 0, 0], [1, -2, 2], [2, 5, 0]], "nearest_image_Å": 12.4, "means_over_directions_in_r²SCAN": {"optical_permittivity": 4.24, "static_permittivity": 8.23, "mean_longitudinal_optical_phonon_meV": 113}, "masses_of_one_band_and_valley_in_HSE06": {"electron": {"density_of_states": 0.3, "harmonic_mean": 0.3}, "hole": {"density_of_states": 1.6, "harmonic_mean": 0.64}}}, "notes_on_the_results": {"notes_with_values_in_HSE06_unless_they_name_another_method": ["This Si_Al–N_i(+2) lies 0.05 eV above the lowest that was found at that charge. The level between the two charges' lowest states is at 1.31 eV from the valence band's edge.", "In the search for starts this pair at +2 lay above its separated parts at every Fermi level, so there it isn't bound, and would last only while they can't move.", "In HSE06, DD-r²SCAN, HISS and r²SCAN the level stops moving along the line before it reaches the conduction band. An excited state, which an extended curve may follow, or other motions could still take it there, so this doesn't show that electrons are captured slowly.", "In HSE06, DD-r²SCAN, HISS and r²SCAN the carrier changes its orbital on the defect between the minima. The curves keep to one orbital, so barriers beyond that change are less sure."]}, "run_times": ["HSE06 relaxation and search for lower electronic states in our DFT code, 3 runs (161 atoms): 17 to 31 s each on one H100.", "HSE06 in our DFT code: both charges' relaxations, the points of both curves, and the searches for lower electronic states (161 atoms): 144 s on one H100.", "HSE06 relaxation of the perfect supercell, and band edges in the primitive cell, in our DFT code (160 atoms): 16 s on one H200.", "HSE06 electron–phonon couplings with the band edges in our DFT code (161 atoms): 104 s on one H100.", "DD-r²SCAN in our DFT code: both charges' relaxations, the points of both curves, and the searches for lower electronic states (161 atoms): 185 s on one H100.", "DD-r²SCAN relaxation of the perfect supercell, and band edges in the primitive cell, in our DFT code (160 atoms): 17 s on one H200.", "HISS in our DFT code: both charges' relaxations, the points of both curves, and the searches for lower electronic states (161 atoms): 196 s on one H100.", "HISS relaxation of the perfect supercell, and band edges in the primitive cell, in our DFT code (160 atoms): 34 s on one H200.", "r²SCAN in our DFT code: both charges' relaxations, the points of both curves, and the searches for lower electronic states (161 atoms): 784 s on 32 vCPUs (AMD EPYC 9755).", "r²SCAN relaxation of the perfect supercell, and band edges in the primitive cell, in our DFT code (160 atoms): 12 s on one H200."]}